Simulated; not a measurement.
{"formula": "Ag2In2SiS6", "space_group": "Cc", "property": "surface energy and band edges", "of": {"face": "(0 1 0)", "termination": "S (out of SiS4), with SiS3 (out of SiS4) at 0.16 Å and Ag at 0.34 Å beneath it as cut"}, "method": {"name": "r²SCAN on a slab, with HSE06 for the band edges that are marked so", "program": "dft", "known_error": "In our tests on ten faces, ionisation energies were on average 0.4 eV off in HSE06 and 0.8 in r²SCAN, and up to 1.1 and 1.7 too low (MgO), and seven faces' affinities 0.3 and 0.4 eV off on average, and up to 0.9 and 1.2; the surface energy is untested."}, "notes": ["The band edges are the crystal's own, and leave out the face's states in the gap.", "The cut isn't flat, but goes round some atoms.", "The cut breaks 7.1 Ag–S (2.54 to 2.75 Å) and 1.4 Si–S (2.14 Å) bonds per nm², for the two new faces together.", "The slab is bare and stoichiometric. A learned potential (PET-OMat) chose its cut and starting positions, from which r²SCAN relaxed it, with its middle held. A reconstruction may have been missed.", "The remaining notes are on the crystal's structure and ground state.", "r²SCAN puts Cu's and Ag's filled d levels too high, so such a compound's gap is typically 0.6 to 1.1 eV too narrow, and can close."], "caution": "Some of these results are doubtful; see the notes after them.", "structure": {"cell": {"a": 12.247, "b": 7.209, "c": 12.225, "beta": 109.39}, "sites": [["Ag", "4a", 0, 0.0871, 0], ["Ag", "4a", 0.1998, 0.2908, 0.6515], ["In", "4a", 0.019, 0.4055, 0.3023], ["In", "4a", 0.3388, 0.0616, 0.0001], ["Si", "4a", 0.2722, 0.2327, 0.2445], ["S", "4a", 0.0087, 0.2633, 0.4838], ["S", "4a", 0.2021, 0.2564, 0.0613], ["S", "4a", 0.2011, 0.003, 0.7994], ["S", "4a", 0.2231, 0.474, 0.3183], ["S", "4a", 0.393, 0.2293, 0.6156], ["S", "4a", 0.4551, 0.2401, 0.2957]], "relaxed_in": "r²SCAN", "starting_structure": "a calculated one from the Materials Project", "slab": {"atoms": 110, "thickness_A": 18.0, "surface_cell": {"a": 12.23, "b": 12.25, "gamma": 109.4}}}, "values": {"surface_energy_J_per_m2": 0.4, "ionisation_energy_eV": 6.37, "electron_affinity_eV": 4.93, "ionisation_energy_hse06_eV": 6.87, "electron_affinity_hse06_eV": 4.75, "gap_at_face_eV": 1.33, "filled_surface_states_above_valence_top_eV": 0.12, "tensile_surface_stress_averaged_over_directions_N_per_m": 0.0, "outer_atoms_move_out_from_slab_middle_A": {"S": 0.04}}, "ground_state": {"method": "r²SCAN", "program": "dft", "energy_above_hull_meV_per_atom": 0, "magnetic_order": "none"}, "notes_on_the_results": {"notes": ["Relaxing forms new Ag–S bonds of 2.34 Å in place of severed ones.", "It moves Ag atoms by up to 2.0 Å, so the values are of a face that has rearranged, and may no longer end as it was cut."]}, "run_times": {"this_property": ["The learned potential PET-OMat, first guess at the structure, which DFT may not use (22 atoms): 8 s on 4 vCPUs (Intel Xeon).", "The learned potential PET-OMat, screening and relaxations of candidate slabs, 5 runs (at most 128 atoms): from 1.8 min (1 face) to 8.4 min (14 faces) on 16 vCPUs (AMD EPYC), summing to 19 min.", "r²SCAN single point, 29 runs: from 21 s (44 atoms, 6 k-points, cell with vacuum) to 11 min (88 atoms, 40 k-points, cell with vacuum) on 16 vCPUs (AMD EPYC), summing to 75 min.", "r²SCAN single point, 6 runs: from 32 s (22 atoms, 3×3×3 k-mesh) to 46 s (22 atoms, 28 k-points) on 4 vCPUs (AMD EPYC), summing to 4.1 min.", "r²SCAN relaxation in a fixed cell, 5 runs (cell with vacuum): from 57 s (44 atoms, 6 k-points, 8 steps) to 2.7 min (110 atoms, 4 k-points, 8 steps) on 16 vCPUs (AMD EPYC), summing to 7.3 min.", "r²SCAN single point with band energies, 2 runs (cell with vacuum): 2.8 min (66 atoms, 12 k-points, bands at 17 k-points) and 4.3 min (110 atoms, 4 k-points, bands at 14 k-points) on 16 vCPUs (AMD EPYC).", "r²SCAN single point with band energies, 2 runs (22 atoms, bands at 1 k-point): 27 s (18 k-points) and 37 s (32 k-points) on 4 vCPUs (AMD EPYC).", "HSE06 single point (22 atoms, 32 k-points): 32 s on 32 vCPUs (AMD EPYC).", "HSE06 single point, 2 runs (cell with vacuum): 3.9 min (66 atoms, 1 k-point) and 34 min (44 atoms, 6 k-points) on 16 vCPUs (AMD EPYC).", "Together these used 40 vCPU-hours.", "These runs were for 8 cuts of its faces together."]}}